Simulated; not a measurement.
{"formula": "Ba2NpMoO6", "space_group": "C2/m", "property": "relaxed structure and formation energy", "method": {"name": "r²SCAN+U (U = 2.7 eV on Mo)", "program": "dft", "known_error": "On oxides and halides with a U in our tests, it missed measured formation enthalpies by 0.03 eV per atom and volumes by 1% on average."}, "notes": ["A learned potential took the relaxation's first steps, and DFT finished it. No distortion of lower symmetry was looked for, except any that an order of spins or orbitals brings, so the crystal may be unstable against one.", "The values with spin–orbit coupling rest on a further run, with no atom moved and the spins started along c. All the others leave it out. With Pa to Cm we haven't tested the coupling's effect on the formation energy against measurement, and it can differ much between functionals and between programs.", "The hull is built from a list of measured and predicted phases of these elements, in the same method. Most of those were relaxed by a learned potential and then loosely by DFT, which in a few left the potential's cell as it was.", "The energies of the metals with a U, and of O₂, F₂ and Cl₂, each have a shift that is fitted to measured formation enthalpies.", "A label such as O1 counts that element's sites, in the structure's order.", "The formation energy is relative to bcc Ba, α-Np, Mo's fitted energy and O₂'s fitted energy.", "Our list of phases has no other structure of this formula, so none was compared.", "A partly filled 5f shell has several states in r²SCAN, and a calculation can end in one that is up to 0.1 eV per atom above the lowest, with another gap and another ranking of the magnetic orders.", "The moments on neptunium are the spins alone, without the orbital moment, which opposes the spin and is usually as large or larger. The real moments on neptunium, and their order, may be quite different, or they may vanish.", "Neptunium has no stable isotope, so this crystal is radioactive.", "Its gap is called direct or indirect in the zone of the magnetic cell, which is twice as large as the crystal's primitive cell and folds its bands. r²SCAN puts the filled 5f levels of neptunium too high and the empty ones too low, so the real gap may be much wider than r²SCAN's, as it was by 1.5 to 2 eV in our tests of three dioxides.", "With spin–orbit coupling a gap in r²SCAN+U is usually too narrow, so it needn't be nearer the real one than the gap without.", "r²SCAN+U can choose the wrong magnetic order, or give one to a crystal that really has none."], "values": {"formation_energy_eV_per_atom": -3.086, "energy_above_hull_meV_per_atom": 0, "band_gap_eV": 0.91, "gap_is_direct": false, "least_direct_gap_eV": 0.93, "density_g_per_cm3": 7.66, "volume_Å3_per_atom": 15.25, "magnetic_order": "antiferromagnetic", "kind_of_order_is_decided_in_this_method": true, "net_moment_μB_per_formula_unit": 0.0, "formation_energy_with_spin_orbit_eV_per_atom": -3.101, "band_gap_with_spin_orbit_eV": 0.74, "dimensions_of_bonding": 3, "is_polar": false, "nearest_neighbours_Å": {"Mo–O": 2.12, "Np–O": 2.12, "Ba–O": 2.82}, "neighbours": {"Ba": "12 O at 2.82 to 3.22 Å [BaO₁₂ cuboctahedron]", "Np": "6 O (2 at 2.12 and 4 at 2.15 Å) [NpO₆ octahedron]", "Mo": "6 O at 2.12 Å [MoO₆ octahedron]", "O1": "1 Mo at 2.12 Å, 1 Np at 2.12 Å and 4 Ba (1 at 2.82, 2 at 3.01 and 1 at 3.22 Å)", "O2": "1 Mo at 2.12 Å, 1 Np at 2.15 Å and 4 Ba (2 at 2.87, 1 at 3.10 and 1 at 3.14 Å)"}, "shortest_distances_of_other_pairs_Å": {"Ba–Mo": 3.66, "Ba–Np": 3.67}, "lowest_mixture_of_other_formulas": [{"formula": "BaNpO3", "space_group": "Pnma", "share_of_atoms": 0.5, "formation_energy_eV_per_atom": -3.522, "structure_is_by_analogy": true}, {"formula": "BaMoO3", "space_group": "P4/mmm", "share_of_atoms": 0.5, "formation_energy_eV_per_atom": -2.641, "structure_is_by_analogy": true}], "energy_above_that_mixture_meV_per_atom": -4}, "structure": {"cell": {"a": 10.33, "b": 5.995, "c": 6.037, "beta": 125.33}, "sites": [["Ba", "4i", 0.2491, 0, 0.7466], ["Np", "2a", 0, 0, 0], ["Mo", "2d", 0, 0.5, 0.5], ["O", "4i", 0.2505, 0, 0.2148], ["O", "8j", 0.0196, 0.2513, 0.2714]], "relaxed_in": "r²SCAN+U (U = 2.7 eV on Mo)", "before_relaxation": {"source": "a calculated one from the Alexandria database", "space_group": "C2/m", "cell": {"a": 10.495, "b": 6.053, "c": 6.088, "beta": 125.43}, "sites": [["Ba", "4i", 0.2494, 0, 0.7479], ["Np", "2a", 0, 0, 0], ["Mo", "2d", 0, 0.5, 0.5], ["O", "4i", 0.2501, 0, 0.2084], ["O", "8j", 0.0216, 0.2504, 0.2718]]}}, "notes_on_the_results": {"notes": ["Through its 12 O, Ba shares faces with 6 Ba, 4 Np and 4 Mo, and corners with 12 Ba. Through its 6 O, Np shares faces with 8 Ba, and corners with 6 Mo. Through its 6 O, Mo shares faces with 8 Ba, and corners with 6 Np.", "Occupations of the d shells' natural orbitals, out of 1 for each spin, with U = 2.7 eV on Mo: Mo, majority 0.97, 0.96, 0.95, 0.31, 0.30 and minority 0.26 × 2, 0.13, 0.12 × 2."]}, "run_times": {"relaxation_and_ground_state": ["The learned potential PET-OMat, first guess at the structure, which DFT may not use (10 atoms): 8 s on 4 vCPUs (AMD EPYC).", "r²SCAN+U single point, 9 runs: from 13 s (10 atoms, 72 k-points, light settings) to 71 s (20 atoms, 36 k-points, spin-polarised, light settings) on 4 vCPUs (AMD EPYC), summing to 5.1 min.", "r²SCAN+U single point, 22 runs (spin-polarised): from 19 s (20 atoms, 48 k-points, light settings) to 3.4 min (20 atoms, 147 k-points) on 16 vCPUs (AMD EPYC), summing to 28 min.", "r²SCAN+U relaxation, 8 runs (spin-polarised): from 49 s (10 atoms, 5×5×5 k-mesh, 5 steps) to 7.8 min (20 atoms, 32 k-points, 11 steps) on 16 vCPUs (AMD EPYC), summing to 26 min.", "r²SCAN+U relaxation (20 atoms, 64 k-points, spin-polarised, 21 steps): 28 min on 32 vCPUs (Intel Xeon).", "r²SCAN+U relaxation, with its SCF unconverged (20 atoms, 64 k-points, spin-polarised, 6 steps): 6.6 min on 16 vCPUs (AMD EPYC).", "r²SCAN+U single point with band energies, 4 runs (20 atoms, spin-polarised): from 33 s (36 k-points, bands at 13 k-points) to 88 s (120 k-points, bands at 148 k-points) on 16 vCPUs (AMD EPYC), summing to 3.8 min.", "r²SCAN+U+SOC single point with band energies, 2 runs (20 atoms, 36 k-points): 2.8 min (bands at 13 k-points) and 10 min (with a search for the band edges over many further k-points) on 16 vCPUs (AMD EPYC).", "Together these used 36 vCPU-hours."]}}